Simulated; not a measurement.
{"formula": "Zr6MnGe2", "space_group": "P-62m", "property": "plasma frequency and Fermi velocity", "method": {"name": "r²SCAN", "program": "The DFT code and BoltzTraP2 26.3.1", "known_error": "In our tests on 28 metals, its plasma frequencies missed the measured ones by 13% in the median and were mostly too high, most of all in the magnets Fe and FeSn, at 1.7 and 2.6 times the measured."}, "notes": ["BoltzTraP2 interpolated the bands from 260 irreducible k-points. The sums over the Fermi surface are at 300 K, without spin–orbit coupling. The plasma frequency is Drude's, unscreened. All electrons are taken to have one mean free path λ, which isn't calculated. Correlations that make electrons heavier are left out.", "These are the figures of the magnetic order that is given, and can change much with that order.", "The remaining notes are on the crystal's structure and ground state.", "r²SCAN can give a metal moments that are too large, or that the real one lacks, and can choose the wrong order."], "structure": {"cell": {"a": 7.475, "c": 3.752}, "sites": [["Zr", "3f", 0.4103, 0, 0], ["Zr", "3g", 0.7502, 0, 0.5], ["Mn", "1a", 0, 0, 0], ["Ge", "2d", "1/3", "2/3", 0.5]], "relaxed_in": "r²SCAN", "starting_structure": "a calculated one from the Open Quantum Materials Database"}, "values": {"plasma_frequency_eV": 2.52, "rms_fermi_velocity_1e5_m_per_s": 2.32, "resistivity_times_mean_free_path_1e-16_ohm_m2": 19.4, "lowest_plasma_frequency_eV": 1.91, "highest_plasma_frequency_eV": 3.44, "resistivity_times_mean_free_path_along_best_axis_1e-16_ohm_m2": 10.8, "resistivity_times_mean_free_path_along_worst_axis_1e-16_ohm_m2": 32.4, "spin_polarisation_of_current_percent": 32}, "ground_state": {"method": "r²SCAN", "program": "dft", "energy_above_hull_meV_per_atom": 65, "magnetic_order": "ferromagnetic"}, "notes_on_the_results": {"notes": ["The plasma frequency is 1.91 eV in the ab plane and 3.44 along c, with a root mean square of 2.52.", "The resistivity times λ is 32.4 × 10⁻¹⁶ Ω m² in the ab plane and 10.8 along c, with a harmonic mean of 19.4.", "The mean plasma frequency is 2.05 eV for the majority spin and 1.47 eV for the minority spin, which add in squares. In these sums the two spins have 0.70 and 0.22 states per eV and atom, with root-mean-square velocities of 2.16 and 2.78 × 10⁵ m/s. With one relaxation time, the current's spin polarisation is 32%, in favour of the majority spin."]}, "run_times": {"this_property": ["r²SCAN single point with band energies, 5 runs (9 atoms, 624 k-points, spin-polarised): from 22 s (bands at 56 k-points) to 52 s (bands at 320 k-points) on 16 vCPUs (AMD EPYC), summing to 3.1 min.", "BoltzTraP2, band interpolation and Boltzmann transport, 3 runs (9 atoms, 15 bands): from 5 s (56 irreducible k-points) to 6 s (260 irreducible k-points) on 4 vCPUs (AMD EPYC), summing to 16 s.", "Together these used 50 vCPU-minutes."]}}